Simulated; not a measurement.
{"formula": "K3Li(SeO4)2", "space_group": "P-3m1", "property": "electric field gradients and quadrupole couplings", "method": {"name": "r²SCAN", "program": "dft", "known_error": "In our tests on 74 crystals, 83 quadrupole couplings of various elements lay typically 10% from the measured ones, and within 25% four times in five, though small ones can be far off."}, "notes": ["The gradients are for atoms at rest. Vzz is the tensor's principal value of largest size. A coupling is the size of eQVzz/h, for the isotope's tabulated quadrupole moment Q (Stone, IAEA, INDC(NDS)-0833, 2021). A site's number counts its element's sites in the structure's order.", "The remaining notes are on the crystal's structure and ground state.", "The gap in r²SCAN is typically 20 to 30% too narrow, by our tests."], "values": {"sites": {"K1": {"Vzz_1e21_V_per_m2": -2.04, "asymmetry": 0.0, "isotope": "39K", "quadrupole_coupling_size_MHz": 2.97, "highest_NQR_line_MHz": 1.49}, "K2": {"Vzz_1e21_V_per_m2": 0.68, "asymmetry": 0.0, "isotope": "39K", "quadrupole_coupling_size_MHz": 0.994, "highest_NQR_line_MHz": 0.497}, "Li": {"Vzz_1e21_V_per_m2": 0.0}, "Se": {"Vzz_1e21_V_per_m2": -3.07, "asymmetry": 0.0}, "O1": {"Vzz_1e21_V_per_m2": 17.4, "asymmetry": 0.0, "isotope": "17O", "quadrupole_coupling_size_MHz": 10.8, "highest_NQR_line_MHz": 3.24}, "O2": {"Vzz_1e21_V_per_m2": 16.9, "asymmetry": 0.0, "isotope": "17O", "quadrupole_coupling_size_MHz": 10.5, "highest_NQR_line_MHz": 3.14}}}, "structure": {"cell": {"a": 5.71, "c": 7.393}, "sites": [["K", "1a", 0, 0, 0], ["K", "2d", "1/3", "2/3", 0.3348], ["Li", "1b", 0, 0, 0.5], ["Se", "2d", "1/3", "2/3", 0.7671], ["O", "2d", "1/3", "2/3", 0.9873], ["O", "6i", 0.1771, 0.8229, 0.6871]], "relaxed_in": "r²SCAN", "starting_structure": "a calculated one from the Open Quantum Materials Database"}, "ground_state": {"method": "r²SCAN", "program": "dft", "energy_above_hull_meV_per_atom": 25, "magnetic_order": "none"}, "notes_on_the_results": {"notes": ["At Li, Vzz is under 0.005 in size, and is counted as zero."]}, "run_times": {"this_property": ["r²SCAN single point with electric field gradients (14 atoms, 240 k-points): 16 s on 4 vCPUs (Intel Xeon)."]}}